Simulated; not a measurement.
{"material": "amorphous Al₉₂Si₈ oxide", "family": "amorphous high-κ oxides", "design": {"base": "Al", "second": "Si", "second_percent": 8, "third": null, "third_percent": 0, "fourth": null, "fourth_percent": 0, "nitrogen": 0}, "nominal_atomic_percent": {"Al": 36.22, "O": 60.63, "Si": 3.15}, "method": "One cell of this glass, which learned potentials quenched from the melt and DFT then relaxed. One cell's values scatter about the glass's. Springs kept the hot anions from pairing. So fast a quench leaves more disorder than a real glass has, and the composition may really crystallise or unmix. VASP then calculated the cells in r²SCAN+rVV10 at one k-point, without spin. A cell counts as relaxed if no force is over 0.15 eV/Å. A learned potential proposes how the ions follow a strain or a field, and directions in which it slides are pinned. That can leave one cell's modulus a fifth too high. The moduli are Voigt's averages, an upper bound. Neighbours are counted within 1.32 times the cation's usual distance to its three nearest anions, and their means are over the cations. The mean bond length averages each kind of bond's median. The formation energy is from the elements' crystals and molecules, whose runs had their own cutoff and k-meshes, with no correction. The electrons' responses are plain r²SCAN's. The spectrum is of independent electrons on a finer mesh, with the empty bands raised by HSE06's shift. Tauc's line is fitted where α is 30,000 to 200,000 per cm, and no gap is given where it ends well below the cells' lowest transitions. The index is at 633 nm, from ε∞ in a finite field, with that spectrum's dispersion.", "check_against_measurements": {"summary": "Against measurements on dense films and bulk glasses of oxides and oxynitrides, this method's mean error, and its root-mean-square error in a change, were: density 1% low and 5% (45 cases); Young's modulus 18% low and 21% (29 cases); index 1% high and 3% (34 cases); dielectric constant κ 3% low and 37% (76 cases); Tauc gap 13% low and 23% (31 cases, and 1 with no value). Over amorphous materials of all sorts, they were 1% high and 2% for 50 bond lengths, and 1% high and 13% for 53 coordination numbers. No formation energy or thermal conductivity was compared.", "properties": {"density": {"bar": "met", "least_change_taken_as_resolved": "12%"}, "Young's modulus": {"bar": "missed, with an error in a change of 21% (23% among films), against a bar of 11% and 64% for predicting no change", "least_change_taken_as_resolved": "26%"}, "refractive index": {"bar": "missed, with an error in a change of 4.1% among films, against a bar of 3.5% and 19% for predicting no change", "least_change_taken_as_resolved": "7%"}, "dielectric constant κ": {"bar": "missed, with an error in a change of 37% (45% among films), against a bar of 15% and 90% for predicting no change", "least_change_taken_as_resolved": "57%"}, "Tauc gap": {"bar": "missed, with an error in a change of 23%, against a bar of 9% and 39% for predicting no change", "least_change_taken_as_resolved": "26%"}, "mean bond length": {"bar": "missed, with an error in a change of 2.7% among films, against a bar of 2% and 22% for predicting no change", "least_change_taken_as_resolved": "4%"}, "mean coordination number": {"bar": "missed, with an error in a change of 13% (15% among films), against a bar of 10% and 69% for predicting no change", "least_change_taken_as_resolved": "17%"}}}, "atoms_in_the_cell": {"Al": 36, "O": 62, "Si": 4}, "density_g_per_cm3": 3.129, "youngs_modulus_gpa": 154.894, "mean_coordination": 4.525, "mean_bond_length_angstrom": 1.793, "formation_energy_ev_per_atom": -3.181, "bulk_modulus_gpa": 107.296, "shear_modulus_gpa": 61.495, "failures": [], "structure_from_the_learned_potential": {"cubic_cell_side_angstrom": 10.333, "positions_angstrom": {"Al": [[9.16, 4.58, 0.853], [7.632, 5.362, 7.404], [2.048, 9.666, 9.251], [7.548, 9.181, 1.528], [4.418, 5.152, 3.363], [1.068, 7.568, 0.526], [5.396, 4.56, 6.226], [2.046, 6.621, 8.045], [7.006, 3.496, 3.971], [2.329, 10.175, 1.614], [7.313, 9.164, 6.771], [3.814, 1.97, 5.673], [3.614, 2.042, 0.415], [4.547, 8.117, 8.316], [4.888, 0.729, 8.346], [5.537, 3.772, 9.425], [0.113, 5.976, 6.202], [10.11, 8.87, 6.897], [4.909, 1.414, 2.84], [4.538, 7.443, 5.687], [6.6, 6.314, 2.122], [4.935, 8.577, 3.166], [2.453, 2.854, 3.281], [6.747, 1.63, 6.669], [7.429, 0.35, 3.87], [8.616, 2.643, 9.08], [2.929, 4.877, 0.693], [8.171, 10.221, 9.356], [1.139, 1.169, 6.85], [7.426, 7.046, 4.846], [2.13, 9.604, 4.758], [7.056, 2.093, 1.195], [3.996, 7.463, 0.953], [9.147, 3.144, 6.077], [1.257, 3.684, 9.279], [10.089, 9.485, 3.466]], "O": [[9.323, 1.169, 9.446], [1.093, 9.327, 0.591], [1.694, 5.289, 6.629], [3.537, 8.537, 4.639], [10.136, 5.227, 2.101], [1.456, 10.017, 3.172], [8.406, 8.038, 5.857], [0.77, 2.726, 2.831], [3.118, 4.332, 2.542], [2.252, 3.224, 0.306], [3.894, 3.573, 6.698], [8.783, 3.412, 4.306], [8.703, 9.363, 7.868], [4.27, 2.485, 4.089], [7.16, 3.131, 10.015], [10.328, 7.843, 2.511], [2.08, 7.883, 9.275], [8.212, 8.549, 10.329], [6.174, 4.702, 3.027], [0.49, 7.292, 7.258], [4.597, 4.676, 0.197], [2.078, 3.162, 5.08], [2.734, 0.604, 10.301], [10.031, 6.661, 10.195], [10.332, 6.152, 4.546], [6.306, 8.076, 1.856], [4.705, 6.572, 2.38], [3.576, 7.1, 7.205], [8.659, 3.03, 1.749], [2.061, 5.217, 9.169], [9.241, 0.97, 3.466], [0.406, 9.251, 5.235], [6.671, 0.4, 8.294], [1.611, 2.822, 7.69], [8.022, 2.676, 7.402], [4.571, 2.255, 9.164], [6.078, 4.583, 7.92], [6.38, 3.15, 5.567], [5.643, 10.226, 3.39], [3.798, 9.721, 8.42], [10.141, 1.797, 6.034], [5.882, 7.732, 4.465], [8.265, 9.256, 3.139], [7.773, 5.868, 0.717], [7.404, 0.407, 0.752], [5.752, 8.309, 6.986], [8.098, 6.471, 3.295], [3.71, 8.988, 1.842], [6.825, 1.952, 3.118], [4.921, 7.51, 9.849], [2.438, 6.564, 1.103], [7.961, 6.597, 8.516], [9.822, 3.866, 9.649], [4.411, 5.599, 5.091], [9.265, 4.789, 6.781], [5.024, 1.22, 6.659], [5.258, 2.053, 1.239], [7.37, 0.314, 5.645], [3.123, 1.422, 2.253], [6.906, 5.671, 5.84], [0.997, 10.046, 7.816], [2.529, 0.715, 5.774]], "Si": [[9.585, 2.506, 3.082], [2.304, 3.835, 6.504], [8.484, 6.978, 9.953], [9.784, 6.428, 3.088]]}}, "structure_relaxed_by_dft": {"cubic_cell_side_angstrom": 10.327, "positions_angstrom": {"Al": [[9.148, 4.57, 0.855], [7.62, 5.369, 7.403], [2.056, 9.658, 9.242], [7.546, 9.179, 1.533], [4.41, 5.145, 3.356], [1.074, 7.568, 0.524], [5.392, 4.557, 6.225], [2.042, 6.612, 8.038], [6.993, 3.49, 3.969], [2.337, 10.169, 1.611], [7.312, 9.156, 6.773], [3.813, 1.971, 5.669], [3.616, 2.047, 0.415], [4.546, 8.107, 8.3], [4.881, 0.727, 8.35], [5.536, 3.778, 9.425], [0.107, 5.987, 6.197], [10.099, 8.867, 6.895], [4.91, 1.415, 2.842], [4.539, 7.433, 5.674], [6.595, 6.31, 2.125], [4.936, 8.563, 3.161], [2.453, 2.854, 3.279], [6.737, 1.627, 6.672], [7.419, 0.345, 3.875], [8.608, 2.644, 9.078], [2.918, 4.876, 0.68], [8.164, 10.213, 9.358], [1.134, 1.164, 6.839], [7.427, 7.041, 4.846], [2.13, 9.594, 4.753], [7.053, 2.093, 1.199], [4.001, 7.454, 0.944], [9.13, 3.152, 6.077], [1.245, 3.677, 9.27], [10.08, 9.488, 3.464]], "O": [[9.318, 1.17, 9.443], [1.1, 9.329, 0.582], [1.68, 5.285, 6.631], [3.536, 8.528, 4.625], [10.133, 5.218, 2.095], [1.459, 10.009, 3.168], [8.413, 8.027, 5.859], [0.773, 2.722, 2.835], [3.109, 4.331, 2.531], [2.245, 3.216, 0.301], [3.891, 3.577, 6.697], [8.771, 3.405, 4.304], [8.701, 9.355, 7.873], [4.271, 2.492, 4.084], [7.157, 3.137, 10.016], [10.32, 7.846, 2.496], [2.087, 7.876, 9.268], [8.209, 8.548, 0.003], [6.171, 4.698, 3.017], [0.49, 7.295, 7.262], [4.592, 4.681, 0.203], [2.086, 3.156, 5.074], [2.761, 0.596, 10.292], [10.03, 6.665, 10.191], [0.036, 6.156, 4.536], [6.306, 8.068, 1.858], [4.696, 6.574, 2.386], [3.573, 7.088, 7.193], [8.652, 3.023, 1.753], [2.053, 5.212, 9.168], [9.237, 0.962, 3.467], [0.405, 9.257, 5.236], [6.662, 0.393, 8.298], [1.612, 2.813, 7.687], [8.011, 2.675, 7.405], [4.57, 2.264, 9.157], [6.073, 4.582, 7.92], [6.375, 3.144, 5.567], [5.634, 10.216, 3.391], [3.794, 9.708, 8.397], [10.131, 1.808, 6.033], [5.885, 7.72, 4.456], [8.254, 9.245, 3.148], [7.771, 5.863, 0.717], [7.404, 0.41, 0.756], [5.753, 8.297, 6.975], [8.101, 6.465, 3.297], [3.715, 8.978, 1.834], [6.82, 1.946, 3.119], [4.931, 7.512, 9.837], [2.439, 6.56, 1.103], [7.952, 6.604, 8.511], [9.81, 3.867, 9.644], [4.407, 5.59, 5.084], [9.25, 4.798, 6.771], [5.015, 1.227, 6.665], [5.255, 2.06, 1.24], [7.359, 0.309, 5.65], [3.123, 1.424, 2.253], [6.897, 5.669, 5.838], [0.997, 10.042, 7.812], [2.527, 0.713, 5.766]], "Si": [[9.581, 2.5, 3.086], [2.298, 3.834, 6.501], [8.482, 6.978, 9.949], [9.789, 6.426, 3.083]]}}, "run_times": ["melt and quench on the learned potential PET-MAD-S 1.6 (with VASP's single points, to correct its pressure), 6 runs (99 to 102 atoms): 4,738 to 6,666 s each on 4 vCPUs (AMD EPYC, Intel Xeon).", "r²SCAN+rVV10 relaxation in VASP, 6 runs (99 to 102 atoms): 157 to 335 s each on 16 vCPUs (AMD EPYC, Intel Xeon).", "r²SCAN response to a field in VASP, 4 runs (99 atoms): 438 to 477 s each on 16 vCPUs (AMD EPYC, Intel Xeon).", "r²SCAN+rVV10 force constants in VASP, 4 runs (99 atoms): 387 to 572 s each on 16 vCPUs (AMD EPYC).", "r²SCAN+rVV10 elastic constants in VASP, 6 runs (99 to 102 atoms): 466 to 817 s each on 16 vCPUs (AMD EPYC, Intel Xeon).", "HSE06 levels in VASP, 4 runs (99 atoms): 70 to 92 s each on 16 vCPUs (AMD EPYC, Intel Xeon).", "r²SCAN optical spectrum in VASP, 4 runs (99 atoms): 223 to 853 s each on 16 vCPUs (AMD EPYC, Intel Xeon)."]}